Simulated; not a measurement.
{"series": "A free film of HfO2 with faces that come from the fluorite cube's {100}, 6 layers of cations thick, with its lattice free, bare", "what_changes": "the phase and its face", "about": "These values are gathered from the members' own records, and the series may have further members that aren't given here. A pair of members is compared in the methods that have both. The methods disagree on it if two put it in opposite orders, each by more than any stated margin, and it's otherwise too close to tell if one is within that margin. Signs are counted likewise. A percentage is null where the mean size is within the margin. Agreement between methods doesn't show that they're right.", "quantities": [{"quantity": "the mean surface energy of its two faces, in J/m²", "methods_and_checks": ["Single points, in VASP unless another code is named, on r²SCAN+rVV10 structures that the learned potential PET-MAD searched, at 0 K with static nuclei. One-shot HSE06 is HSE06's energy and levels on r²SCAN+rVV10's orbitals, without self-consistency. r²SCAN+rVV10's bare surface energies, as means over Wulff shapes, against 17 measured on oxides, nearly all by calorimetry on powders: 28% off on average (our mark is 25%), and 7 are too large in size; the changes between them are 79% off (mark 50%), and 37 of 49 go the right way. This missed our marks. The measurements disagree too: monoclinic ZrO2 has 3.45 J/m² by its heat of solution (Radha et al., 2009), and 1.93 by that of adsorbing water (Drazin and Castro, 2015). r²SCAN+rVV10's shifts of the outer atoms, against 18 from diffraction on TiO2, Al2O3, MgO and ZnO: 64% off on average (our mark is 40%), and 12 are too large in size; 16 of 18 have the right sign. This missed our marks. A search with twice the effort, from another seed, found a lower form, by over 0.02 J/m², in 0 of 40 bare films that keep their phase. The largest gain was 0.00 J/m², or 0% of their mean surface energy. The records give the forms so found, but a film with no such start may have missed as much."], "members": [{"member": "antipolar orthorhombic (Pbca), (001)", "note": "It was cut through a plane of cations, which left at least one face grooved or stepped, with its outer plane only partly filled. Its layers here are equal groups of cations in order of their heights as cut, and one may span two planes. It isn't the lowest form, as even at the crystal's own lattice a film that we count as having left this phase lies 0.15 J/m² lower in r²SCAN+rVV10.", "r²SCAN+rVV10": 2.2, "r²SCAN": 1.918, "PBEsol": 1.762, "LDA": 2.005, "one-shot HSE06": 1.749}, {"member": "antipolar orthorhombic (Pbca), (010)", "note": "It isn't the lowest form, as even at the crystal's own lattice a film that we count as having left this phase lies 0.03 J/m² lower in r²SCAN+rVV10.", "r²SCAN+rVV10": 2.189, "r²SCAN": 1.896, "PBEsol": 1.774, "LDA": 2.046, "one-shot HSE06": 1.71}, {"member": "antipolar orthorhombic (Pbca), (100)", "note": "It isn't the lowest form, as even at the crystal's own lattice a film that we count as having left this phase lies 0.35 J/m² lower in r²SCAN+rVV10.", "r²SCAN+rVV10": 2.356, "r²SCAN": 2.092, "PBEsol": 1.934, "LDA": 2.166, "one-shot HSE06": 1.938, "HSE06": 1.932}, {"member": "monoclinic (P2₁/c), (001)", "r²SCAN+rVV10": 1.819, "r²SCAN": 1.571, "PBEsol": 1.509, "LDA": 1.757, "one-shot HSE06": 1.401, "HSE06": 1.397}, {"member": "monoclinic (P2₁/c), (010)", "r²SCAN+rVV10": 1.743, "r²SCAN": 1.524, "PBEsol": 1.431, "LDA": 1.643, "one-shot HSE06": 1.384, "HSE06": 1.382}, {"member": "monoclinic (P2₁/c), (100)", "r²SCAN+rVV10": 2.199, "r²SCAN": 1.962, "PBEsol": 1.813, "LDA": 2.031, "one-shot HSE06": 1.823, "HSE06": 1.818}, {"member": "non-polar orthorhombic (Pbcn), (100)", "note": "It isn't the lowest form, as even at the crystal's own lattice a film that we count as having left this phase lies 0.30 J/m² lower in r²SCAN+rVV10.", "r²SCAN+rVV10": 2.283, "r²SCAN": 2.027, "PBEsol": 1.859, "LDA": 2.101, "one-shot HSE06": 1.86, "HSE06": 1.852}, {"member": "polar orthorhombic (Pca2₁), (001)", "note": "It has left its phase, as it was cut. DFT relaxed no start in that phase."}, {"member": "polar orthorhombic (Pca2₁), (010)", "note": "It isn't the lowest form, as even at the crystal's own lattice a film that we count as having left this phase lies 0.42 J/m² lower in r²SCAN+rVV10.", "r²SCAN+rVV10": 2.314, "r²SCAN": 2.059, "PBEsol": 1.9, "LDA": 2.127, "one-shot HSE06": 1.913, "HSE06": 1.907}, {"member": "polar orthorhombic (Pca2₁), (100)", "note": "It has left its phase, as it was cut, and its middle fits the polar orthorhombic (Pmn2₁) crystal. The levels' k-mesh misses the film's lowest empty level, so its electron affinity and gap aren't given."}, {"member": "tetragonal (P4₂/nmc), (001)", "note": "It has left its phase, as it was cut, and its middle fits the polar orthorhombic (Pmn2₁) crystal. The levels' k-mesh misses the film's lowest empty level, so its electron affinity and gap aren't given."}, {"member": "tetragonal (P4₂/nmc), (110)", "note": "It isn't the lowest form, as even at the crystal's own lattice a film that we count as having left this phase lies 0.61 J/m² lower in r²SCAN+rVV10.", "r²SCAN+rVV10": 2.189, "r²SCAN": 1.933, "PBEsol": 1.83, "LDA": 2.067, "one-shot HSE06": 1.779, "HSE06": 1.774}], "agreement": {"margin": 0.02, "all methods": {"on_each_member's_sign": {"agree": 9, "disagree": 0}, "on_each_pair's_order": {"agree": 29, "disagree": 2, "too_close_to_tell": 5}}, "r²SCAN against r²SCAN+rVV10": {"on_each_member's_sign": {"agree": 9, "disagree": 0}, "on_each_pair's_order": {"agree": 30, "disagree": 0, "too_close_to_tell": 6}, "mean_difference": -0.257, "mean_absolute_difference_as_percent_of_the_mean_size": 12.0, "mean_absolute_difference_in_changes_between_members_as_percent_of_their_mean_size": 11.2}, "PBEsol against r²SCAN+rVV10": {"on_each_member's_sign": {"agree": 9, "disagree": 0}, "on_each_pair's_order": {"agree": 30, "disagree": 0, "too_close_to_tell": 6}, "mean_difference": -0.387, "mean_absolute_difference_as_percent_of_the_mean_size": 18.0, "mean_absolute_difference_in_changes_between_members_as_percent_of_their_mean_size": 24.3}, "LDA against r²SCAN+rVV10": {"on_each_member's_sign": {"agree": 9, "disagree": 0}, "on_each_pair's_order": {"agree": 30, "disagree": 0, "too_close_to_tell": 6}, "mean_difference": -0.15, "mean_absolute_difference_as_percent_of_the_mean_size": 7.0, "mean_absolute_difference_in_changes_between_members_as_percent_of_their_mean_size": 23.5}, "one-shot HSE06 against r²SCAN+rVV10": {"on_each_member's_sign": {"agree": 9, "disagree": 0}, "on_each_pair's_order": {"agree": 29, "disagree": 0, "too_close_to_tell": 7}, "mean_difference": -0.415, "mean_absolute_difference_as_percent_of_the_mean_size": 19.4, "mean_absolute_difference_in_changes_between_members_as_percent_of_their_mean_size": 18.3}, "HSE06 against r²SCAN+rVV10": {"on_each_member's_sign": {"agree": 7, "disagree": 0}, "on_each_pair's_order": {"agree": 19, "disagree": 0, "too_close_to_tell": 2}, "mean_difference": -0.406, "mean_absolute_difference_as_percent_of_the_mean_size": 19.1, "mean_absolute_difference_in_changes_between_members_as_percent_of_their_mean_size": 10.6}}}, {"quantity": "the film's energy over the compound's usual crystal, in meV per cation", "methods_and_checks": ["Single points, in VASP unless another code is named, on r²SCAN+rVV10 structures that the learned potential PET-MAD searched, at 0 K with static nuclei. One-shot HSE06 is HSE06's energy and levels on r²SCAN+rVV10's orbitals, without self-consistency. r²SCAN+rVV10's bare surface energies, as means over Wulff shapes, against 17 measured on oxides, nearly all by calorimetry on powders: 28% off on average (our mark is 25%), and 7 are too large in size; the changes between them are 79% off (mark 50%), and 37 of 49 go the right way. This missed our marks. The measurements disagree too: monoclinic ZrO2 has 3.45 J/m² by its heat of solution (Radha et al., 2009), and 1.93 by that of adsorbing water (Drazin and Castro, 2015). r²SCAN+rVV10's shifts of the outer atoms, against 18 from diffraction on TiO2, Al2O3, MgO and ZnO: 64% off on average (our mark is 40%), and 12 are too large in size; 16 of 18 have the right sign. This missed our marks. A search with twice the effort, from another seed, found a lower form, by over 0.02 J/m², in 0 of 40 bare films that keep their phase. The largest gain was 0.00 J/m², or 0% of their mean surface energy. The records give the forms so found, but a film with no such start may have missed as much."], "members": [{"member": "antipolar orthorhombic (Pbca), (001)", "note": "It was cut through a plane of cations, which left at least one face grooved or stepped, with its outer plane only partly filled. Its layers here are equal groups of cations in order of their heights as cut, and one may span two planes. It isn't the lowest form, as even at the crystal's own lattice a film that we count as having left this phase lies 0.15 J/m² lower in r²SCAN+rVV10.", "r²SCAN+rVV10": 619.4, "r²SCAN": 563.2, "PBEsol": 519.1, "LDA": 571.4, "one-shot HSE06": 530.3}, {"member": "antipolar orthorhombic (Pbca), (010)", "note": "It isn't the lowest form, as even at the crystal's own lattice a film that we count as having left this phase lies 0.03 J/m² lower in r²SCAN+rVV10.", "r²SCAN+rVV10": 596.8, "r²SCAN": 540.0, "PBEsol": 506.3, "LDA": 564.2, "one-shot HSE06": 504.3}, {"member": "antipolar orthorhombic (Pbca), (100)", "note": "It isn't the lowest form, as even at the crystal's own lattice a film that we count as having left this phase lies 0.35 J/m² lower in r²SCAN+rVV10.", "r²SCAN+rVV10": 668.5, "r²SCAN": 616.3, "PBEsol": 571.2, "LDA": 621.5, "one-shot HSE06": 587.1, "HSE06": 586.2}, {"member": "monoclinic (P2₁/c), (001)", "r²SCAN+rVV10": 498.9, "r²SCAN": 430.8, "PBEsol": 413.7, "LDA": 481.8, "one-shot HSE06": 384.3, "HSE06": 383.2}, {"member": "monoclinic (P2₁/c), (010)", "r²SCAN+rVV10": 477.7, "r²SCAN": 417.8, "PBEsol": 392.2, "LDA": 450.3, "one-shot HSE06": 379.4, "HSE06": 378.9}, {"member": "monoclinic (P2₁/c), (100)", "r²SCAN+rVV10": 622.4, "r²SCAN": 555.2, "PBEsol": 513.2, "LDA": 574.7, "one-shot HSE06": 515.8, "HSE06": 514.6}, {"member": "non-polar orthorhombic (Pbcn), (100)", "note": "It isn't the lowest form, as even at the crystal's own lattice a film that we count as having left this phase lies 0.30 J/m² lower in r²SCAN+rVV10.", "r²SCAN+rVV10": 826.0, "r²SCAN": 719.2, "PBEsol": 707.6, "LDA": 834.3, "one-shot HSE06": 640.2, "HSE06": 638.0}, {"member": "polar orthorhombic (Pca2₁), (001)", "note": "It has left its phase, as it was cut. DFT relaxed no start in that phase.", "r²SCAN+rVV10": 498.9, "r²SCAN": 430.8, "PBEsol": 413.8, "LDA": 482.0, "one-shot HSE06": 384.6, "HSE06": 383.4}, {"member": "polar orthorhombic (Pca2₁), (010)", "note": "It isn't the lowest form, as even at the crystal's own lattice a film that we count as having left this phase lies 0.42 J/m² lower in r²SCAN+rVV10.", "r²SCAN+rVV10": 678.4, "r²SCAN": 625.5, "PBEsol": 580.2, "LDA": 631.0, "one-shot HSE06": 595.7, "HSE06": 594.7}, {"member": "polar orthorhombic (Pca2₁), (100)", "note": "It has left its phase, as it was cut, and its middle fits the polar orthorhombic (Pmn2₁) crystal. The levels' k-mesh misses the film's lowest empty level, so its electron affinity and gap aren't given.", "r²SCAN+rVV10": 449.1, "r²SCAN": 393.9, "PBEsol": 370.0, "LDA": 422.4, "one-shot HSE06": 360.8, "HSE06": 360.0}, {"member": "tetragonal (P4₂/nmc), (001)", "note": "It has left its phase, as it was cut, and its middle fits the polar orthorhombic (Pmn2₁) crystal. The levels' k-mesh misses the film's lowest empty level, so its electron affinity and gap aren't given.", "r²SCAN+rVV10": 449.3, "r²SCAN": 394.1, "PBEsol": 370.2, "LDA": 422.5, "one-shot HSE06": 361.3, "HSE06": 360.5}, {"member": "tetragonal (P4₂/nmc), (110)", "note": "It isn't the lowest form, as even at the crystal's own lattice a film that we count as having left this phase lies 0.61 J/m² lower in r²SCAN+rVV10.", "r²SCAN+rVV10": 719.8, "r²SCAN": 670.5, "PBEsol": 629.7, "LDA": 673.6, "one-shot HSE06": 636.7, "HSE06": 634.6}], "agreement": {"margin": 3.0, "all methods": {"on_each_member's_sign": {"agree": 12, "disagree": 0}, "on_each_pair's_order": {"agree": 63, "disagree": 1, "too_close_to_tell": 2}}, "r²SCAN against r²SCAN+rVV10": {"on_each_member's_sign": {"agree": 12, "disagree": 0}, "on_each_pair's_order": {"agree": 63, "disagree": 0, "too_close_to_tell": 3}, "mean_difference": -62.3, "mean_absolute_difference_as_percent_of_the_mean_size": 10.5, "mean_absolute_difference_in_changes_between_members_as_percent_of_their_mean_size": 10.4}, "PBEsol against r²SCAN+rVV10": {"on_each_member's_sign": {"agree": 12, "disagree": 0}, "on_each_pair's_order": {"agree": 63, "disagree": 0, "too_close_to_tell": 3}, "mean_difference": -93.2, "mean_absolute_difference_as_percent_of_the_mean_size": 15.7, "mean_absolute_difference_in_changes_between_members_as_percent_of_their_mean_size": 9.9}, "LDA against r²SCAN+rVV10": {"on_each_member's_sign": {"agree": 12, "disagree": 0}, "on_each_pair's_order": {"agree": 63, "disagree": 0, "too_close_to_tell": 3}, "mean_difference": -31.3, "mean_absolute_difference_as_percent_of_the_mean_size": 5.5, "mean_absolute_difference_in_changes_between_members_as_percent_of_their_mean_size": 13.8}, "one-shot HSE06 against r²SCAN+rVV10": {"on_each_member's_sign": {"agree": 12, "disagree": 0}, "on_each_pair's_order": {"agree": 63, "disagree": 0, "too_close_to_tell": 3}, "mean_difference": -102.0, "mean_absolute_difference_as_percent_of_the_mean_size": 17.2, "mean_absolute_difference_in_changes_between_members_as_percent_of_their_mean_size": 19.3}, "HSE06 against r²SCAN+rVV10": {"on_each_member's_sign": {"agree": 10, "disagree": 0}, "on_each_pair's_order": {"agree": 43, "disagree": 0, "too_close_to_tell": 2}, "mean_difference": -105.0, "mean_absolute_difference_as_percent_of_the_mean_size": 17.9, "mean_absolute_difference_in_changes_between_members_as_percent_of_their_mean_size": 20.1}}}, {"quantity": "the film's gap, in eV", "methods_and_checks": ["Single points, in VASP unless another code is named, on r²SCAN+rVV10 structures that the learned potential PET-MAD searched, at 0 K with static nuclei. One-shot HSE06 is HSE06's energy and levels on r²SCAN+rVV10's orbitals, without self-consistency. The crystals' ionisation energies in HSE06, one-shot or self-consistent, against 9 from photoemission on oxides and GaN: 7% off on average (our mark is 10%), and 3 are too large in size; the changes between them are 71% off (mark 50%), and 24 of 27 go the right way. This missed our marks. A search with twice the effort, from another seed, found a lower form, by over 0.02 J/m², in 0 of 40 bare films that keep their phase. The largest gain was 0.00 J/m², or 0% of their mean surface energy. The records give the forms so found, but a film with no such start may have missed as much. One-shot gaps are wider than self-consistent ones by 10% in TiO2, 32% in CeO2, and within 5% of them in our other compounds that had both."], "members": [{"member": "antipolar orthorhombic (Pbca), (001)", "note": "It was cut through a plane of cations, which left at least one face grooved or stepped, with its outer plane only partly filled. Its layers here are equal groups of cations in order of their heights as cut, and one may span two planes. It isn't the lowest form, as even at the crystal's own lattice a film that we count as having left this phase lies 0.15 J/m² lower in r²SCAN+rVV10.", "r²SCAN+rVV10": 4.03, "one-shot HSE06": 5.22}, {"member": "antipolar orthorhombic (Pbca), (010)", "note": "It isn't the lowest form, as even at the crystal's own lattice a film that we count as having left this phase lies 0.03 J/m² lower in r²SCAN+rVV10.", "r²SCAN+rVV10": 3.98, "one-shot HSE06": 5.25}, {"member": "antipolar orthorhombic (Pbca), (100)", "note": "It isn't the lowest form, as even at the crystal's own lattice a film that we count as having left this phase lies 0.35 J/m² lower in r²SCAN+rVV10.", "r²SCAN+rVV10": 4.29, "one-shot HSE06": 5.47, "HSE06": 5.36}, {"member": "monoclinic (P2₁/c), (001)", "r²SCAN+rVV10": 4.6, "one-shot HSE06": 5.85, "HSE06": 5.73}, {"member": "monoclinic (P2₁/c), (010)", "r²SCAN+rVV10": 4.42, "one-shot HSE06": 5.66, "HSE06": 5.57}, {"member": "monoclinic (P2₁/c), (100)", "r²SCAN+rVV10": 4.19, "one-shot HSE06": 5.38, "HSE06": 5.25}, {"member": "non-polar orthorhombic (Pbcn), (100)", "note": "It isn't the lowest form, as even at the crystal's own lattice a film that we count as having left this phase lies 0.30 J/m² lower in r²SCAN+rVV10.", "r²SCAN+rVV10": 4.8, "one-shot HSE06": 5.88, "HSE06": 5.8}, {"member": "polar orthorhombic (Pca2₁), (001)", "note": "It has left its phase, as it was cut. DFT relaxed no start in that phase.", "r²SCAN+rVV10": 4.6, "one-shot HSE06": 5.85, "HSE06": 5.73}, {"member": "polar orthorhombic (Pca2₁), (010)", "note": "It isn't the lowest form, as even at the crystal's own lattice a film that we count as having left this phase lies 0.42 J/m² lower in r²SCAN+rVV10.", "r²SCAN+rVV10": 4.3, "one-shot HSE06": 5.48, "HSE06": 5.37}, {"member": "polar orthorhombic (Pca2₁), (100)", "note": "It has left its phase, as it was cut, and its middle fits the polar orthorhombic (Pmn2₁) crystal. The levels' k-mesh misses the film's lowest empty level, so its electron affinity and gap aren't given."}, {"member": "tetragonal (P4₂/nmc), (001)", "note": "It has left its phase, as it was cut, and its middle fits the polar orthorhombic (Pmn2₁) crystal. The levels' k-mesh misses the film's lowest empty level, so its electron affinity and gap aren't given."}, {"member": "tetragonal (P4₂/nmc), (110)", "note": "It isn't the lowest form, as even at the crystal's own lattice a film that we count as having left this phase lies 0.61 J/m² lower in r²SCAN+rVV10.", "r²SCAN+rVV10": 4.07, "one-shot HSE06": 5.34, "HSE06": 5.23}], "agreement": {"margin": 0.05, "all methods": {"on_each_member's_sign": {"agree": 10, "disagree": 0}, "on_each_pair's_order": {"agree": 38, "disagree": 0, "too_close_to_tell": 7}}, "one-shot HSE06 against r²SCAN+rVV10": {"on_each_member's_sign": {"agree": 10, "disagree": 0}, "on_each_pair's_order": {"agree": 38, "disagree": 0, "too_close_to_tell": 7}, "mean_difference": 1.21, "mean_absolute_difference_as_percent_of_the_mean_size": 28.0, "mean_absolute_difference_in_changes_between_members_as_percent_of_their_mean_size": 19.8}, "HSE06 against r²SCAN+rVV10": {"on_each_member's_sign": {"agree": 8, "disagree": 0}, "on_each_pair's_order": {"agree": 25, "disagree": 0, "too_close_to_tell": 3}, "mean_difference": 1.1, "mean_absolute_difference_as_percent_of_the_mean_size": 24.9, "mean_absolute_difference_in_changes_between_members_as_percent_of_their_mean_size": 22.0}}}, {"quantity": "the crystal's ionisation energy through the film's faces, as their mean, in eV", "methods_and_checks": ["Single points, in VASP unless another code is named, on r²SCAN+rVV10 structures that the learned potential PET-MAD searched, at 0 K with static nuclei. One-shot HSE06 is HSE06's energy and levels on r²SCAN+rVV10's orbitals, without self-consistency. The crystals' ionisation energies in HSE06, one-shot or self-consistent, against 9 from photoemission on oxides and GaN: 7% off on average (our mark is 10%), and 3 are too large in size; the changes between them are 71% off (mark 50%), and 24 of 27 go the right way. This missed our marks. A search with twice the effort, from another seed, found a lower form, by over 0.02 J/m², in 0 of 40 bare films that keep their phase. The largest gain was 0.00 J/m², or 0% of their mean surface energy. The records give the forms so found, but a film with no such start may have missed as much. One-shot gaps are wider than self-consistent ones by 10% in TiO2, 32% in CeO2, and within 5% of them in our other compounds that had both."], "members": [{"member": "antipolar orthorhombic (Pbca), (001)", "note": "It was cut through a plane of cations, which left at least one face grooved or stepped, with its outer plane only partly filled. Its layers here are equal groups of cations in order of their heights as cut, and one may span two planes. It isn't the lowest form, as even at the crystal's own lattice a film that we count as having left this phase lies 0.15 J/m² lower in r²SCAN+rVV10.", "r²SCAN+rVV10": 7.87, "one-shot HSE06": 8.62}, {"member": "antipolar orthorhombic (Pbca), (010)", "note": "It isn't the lowest form, as even at the crystal's own lattice a film that we count as having left this phase lies 0.03 J/m² lower in r²SCAN+rVV10.", "r²SCAN+rVV10": 9.31, "one-shot HSE06": 10.07}, {"member": "antipolar orthorhombic (Pbca), (100)", "note": "It isn't the lowest form, as even at the crystal's own lattice a film that we count as having left this phase lies 0.35 J/m² lower in r²SCAN+rVV10.", "r²SCAN+rVV10": 8.07, "one-shot HSE06": 8.83, "HSE06": 8.82}, {"member": "monoclinic (P2₁/c), (001)", "r²SCAN+rVV10": 8.05, "one-shot HSE06": 8.79, "HSE06": 8.79}, {"member": "monoclinic (P2₁/c), (010)", "r²SCAN+rVV10": 8.25, "one-shot HSE06": 8.98, "HSE06": 9.0}, {"member": "monoclinic (P2₁/c), (100)", "r²SCAN+rVV10": 7.94, "one-shot HSE06": 8.68, "HSE06": 8.68}, {"member": "non-polar orthorhombic (Pbcn), (100)", "note": "It isn't the lowest form, as even at the crystal's own lattice a film that we count as having left this phase lies 0.30 J/m² lower in r²SCAN+rVV10.", "r²SCAN+rVV10": 8.33, "one-shot HSE06": 9.07, "HSE06": 9.08}, {"member": "polar orthorhombic (Pca2₁), (001)", "note": "It has left its phase, as it was cut. DFT relaxed no start in that phase."}, {"member": "polar orthorhombic (Pca2₁), (010)", "note": "It isn't the lowest form, as even at the crystal's own lattice a film that we count as having left this phase lies 0.42 J/m² lower in r²SCAN+rVV10.", "r²SCAN+rVV10": 7.94, "one-shot HSE06": 8.7, "HSE06": 8.7}, {"member": "polar orthorhombic (Pca2₁), (100)", "note": "It has left its phase, as it was cut, and its middle fits the polar orthorhombic (Pmn2₁) crystal. The levels' k-mesh misses the film's lowest empty level, so its electron affinity and gap aren't given."}, {"member": "tetragonal (P4₂/nmc), (001)", "note": "It has left its phase, as it was cut, and its middle fits the polar orthorhombic (Pmn2₁) crystal. The levels' k-mesh misses the film's lowest empty level, so its electron affinity and gap aren't given."}, {"member": "tetragonal (P4₂/nmc), (110)", "note": "It isn't the lowest form, as even at the crystal's own lattice a film that we count as having left this phase lies 0.61 J/m² lower in r²SCAN+rVV10.", "r²SCAN+rVV10": 8.4, "one-shot HSE06": 9.11, "HSE06": 9.15}], "agreement": {"margin": 0.05, "all methods": {"on_each_member's_sign": {"agree": 9, "disagree": 0}, "on_each_pair's_order": {"agree": 33, "disagree": 0, "too_close_to_tell": 3}}, "one-shot HSE06 against r²SCAN+rVV10": {"on_each_member's_sign": {"agree": 9, "disagree": 0}, "on_each_pair's_order": {"agree": 33, "disagree": 0, "too_close_to_tell": 3}, "mean_difference": 0.743, "mean_absolute_difference_as_percent_of_the_mean_size": 9.0, "mean_absolute_difference_in_changes_between_members_as_percent_of_their_mean_size": 4.2}, "HSE06 against r²SCAN+rVV10": {"on_each_member's_sign": {"agree": 7, "disagree": 0}, "on_each_pair's_order": {"agree": 19, "disagree": 0, "too_close_to_tell": 2}, "mean_difference": 0.749, "mean_absolute_difference_as_percent_of_the_mean_size": 9.2, "mean_absolute_difference_in_changes_between_members_as_percent_of_their_mean_size": 3.4}}}, {"quantity": "the mean strain of the free lattice, in per cent", "methods_and_checks": ["Single points, in VASP unless another code is named, on r²SCAN+rVV10 structures that the learned potential PET-MAD searched, at 0 K with static nuclei. One-shot HSE06 is HSE06's energy and levels on r²SCAN+rVV10's orbitals, without self-consistency. It hasn't been checked against measurements. A search with twice the effort, from another seed, found a lower form, by over 0.02 J/m², in 0 of 40 bare films that keep their phase. The largest gain was 0.00 J/m², or 0% of their mean surface energy. The records give the forms so found, but a film with no such start may have missed as much."], "members": [{"member": "antipolar orthorhombic (Pbca), (001)", "note": "It was cut through a plane of cations, which left at least one face grooved or stepped, with its outer plane only partly filled. Its layers here are equal groups of cations in order of their heights as cut, and one may span two planes. It isn't the lowest form, as even at the crystal's own lattice a film that we count as having left this phase lies 0.15 J/m² lower in r²SCAN+rVV10.", "r²SCAN+rVV10": -0.14}, {"member": "antipolar orthorhombic (Pbca), (010)", "note": "It isn't the lowest form, as even at the crystal's own lattice a film that we count as having left this phase lies 0.03 J/m² lower in r²SCAN+rVV10.", "r²SCAN+rVV10": 0.94}, {"member": "antipolar orthorhombic (Pbca), (100)", "note": "It isn't the lowest form, as even at the crystal's own lattice a film that we count as having left this phase lies 0.35 J/m² lower in r²SCAN+rVV10.", "r²SCAN+rVV10": 0.29}, {"member": "monoclinic (P2₁/c), (001)", "r²SCAN+rVV10": -1.19}, {"member": "monoclinic (P2₁/c), (010)", "r²SCAN+rVV10": -0.94}, {"member": "monoclinic (P2₁/c), (100)", "r²SCAN+rVV10": -0.06}, {"member": "non-polar orthorhombic (Pbcn), (100)", "note": "It isn't the lowest form, as even at the crystal's own lattice a film that we count as having left this phase lies 0.30 J/m² lower in r²SCAN+rVV10.", "r²SCAN+rVV10": 2.02}, {"member": "polar orthorhombic (Pca2₁), (001)", "note": "It has left its phase, as it was cut. DFT relaxed no start in that phase.", "r²SCAN+rVV10": -0.86}, {"member": "polar orthorhombic (Pca2₁), (010)", "note": "It isn't the lowest form, as even at the crystal's own lattice a film that we count as having left this phase lies 0.42 J/m² lower in r²SCAN+rVV10.", "r²SCAN+rVV10": 0.19}, {"member": "polar orthorhombic (Pca2₁), (100)", "note": "It has left its phase, as it was cut, and its middle fits the polar orthorhombic (Pmn2₁) crystal. The levels' k-mesh misses the film's lowest empty level, so its electron affinity and gap aren't given.", "r²SCAN+rVV10": 0.81}, {"member": "tetragonal (P4₂/nmc), (001)", "note": "It has left its phase, as it was cut, and its middle fits the polar orthorhombic (Pmn2₁) crystal. The levels' k-mesh misses the film's lowest empty level, so its electron affinity and gap aren't given.", "r²SCAN+rVV10": 0.5}, {"member": "tetragonal (P4₂/nmc), (110)", "note": "It isn't the lowest form, as even at the crystal's own lattice a film that we count as having left this phase lies 0.61 J/m² lower in r²SCAN+rVV10.", "r²SCAN+rVV10": -1.54}]}]}